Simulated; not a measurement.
{"formula": "HfGeO4", "space_group": "I4_1/a", "property": "the elastic constants, and the bulk, shear and Young's moduli", "method": {"name": "small strains, starting from the crystal as relaxed in LDA", "program": "our DFT code", "run_in": "LDA", "as_run": ["Our DFT code strained the relaxed crystal, in LDA."], "in_general": "The cell is strained slightly along each independent direction, its atoms are relaxed, and the elastic constants are read from the stresses, in the ground state's own method and magnetic order. The moduli are Hill's means for a dense polycrystal at 0 K. They say how a perfect crystal gives at first, and nothing of when it yields or breaks. Our DFT code, VASP or ABINIT gives the forces and stresses, and our own scripts fit the constants to them. Outside our DFT code they also relax the atoms, and they correct VASP's stress for its cutoff."}, "notes": ["Our DFT code strained the relaxed crystal, in LDA."], "structure": {"origin_choice": 2, "cell": {"a": 4.813, "c": 10.368}, "sites": [["Hf", "4a", 0, 0.25, 0.125], ["Ge", "4b", 0, 0.25, 0.625], ["O", "16f", 0.1741, 0.0184, 0.2917]], "relaxed_in": "LDA", "starting_structure": "a measured one from the Crystallography Open Database"}, "values": {"bulk_modulus_in_GPa": 250, "shear_modulus_in_GPa": 104, "Young's_modulus_in_GPa": 274}, "notes_on_the_results": {"notes": ["Elastic constants in GPa (atoms relaxed under strains of about 1%, x along a and y in the plane of a and b): C₁₁ = 451, C₁₂ = 190, C₁₃ = 153, C₃₃ = 372, C₄₄ = 86.2, C₆₆ = 103, C₁₆ = 29.2.", "A polycrystal, by Hill's mean: bulk modulus 250 GPa, shear modulus 104 GPa, Young's modulus 274 GPa, Poisson's ratio 0.32."]}, "run_times": {"this_calculation": ["Our DFT code, LDA relaxation in a fixed cell for the elastic constants, 3 runs (12 atoms, 144 k-points): from 7 s (1 step) to 11 s (4 steps) on 4 vCPUs (AMD EPYC), summing to 28 s.", "Our DFT code, LDA relaxation in a fixed cell for the elastic constants, 2 runs (12 atoms, 144 k-points, 5 steps): 11 to 21 s each on 16 vCPUs.", "Together these used 10 vCPU-minutes."]}}